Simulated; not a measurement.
{"formula": "C18H12Br2N2Pd", "space_group": "P-1", "property": "relaxed structure and formation energy", "method": {"name": "r²SCAN+rVV10", "program": "dft", "known_error": "On molecular and organic crystals with hydrogen in our tests, none with a Hubbard U, it put 14 formation energies 0.1 eV per atom below their measured enthalpies, and made volumes 5% too small, on average. Its competing phases and elements may have used any of our builds. Put on one zero, their energies agreed within 0.13 meV per atom in nine of ten, but about one magnetic run in fifty ended in another state."}, "notes": ["The hull is built from a list of measured and predicted phases of these elements, in the same method. Most of those were relaxed by a learned potential and then loosely by DFT, which in a few left the potential's cell as it was.", "In our tests the cohesive energies of 22 transition metals missed by 0.4 eV per atom on average, and a compound carries its elements' errors in proportion.", "The formation energy leaves out zero-point energy, which matters with so much hydrogen.", "The cohesive energy is relative to free atoms, and not to free molecules.", "An organic compound can lie far above the hull and still keep, since its bonds change only over high barriers.", "The groups are judged by their atoms' distances, and leave out bonds to metals.", "A label such as N1 counts that element's sites, in the structure's order.", "Our list of phases has no other structure of this formula, so none was compared."], "caution": "Some of these results are doubtful; see the notes after them.", "values": {"formation_energy_eV_per_atom": -0.019, "energy_above_hull_meV_per_atom": 223, "cohesive_energy_eV_per_atom": 5.27, "band_gap_eV": 1.8, "gap_is_direct": false, "least_direct_gap_eV": 1.81, "density_g_per_cm3": 2.22, "volume_Å3_per_atom": 11.17, "magnetic_order": "none", "covalent_groups_of_non_metals_per_formula_unit": {"C18H12N2": 1}, "dimensions_of_bonding": 0, "is_polar": false, "nearest_neighbours_Å": {"H–C": 1.08, "N–C": 1.34, "C–C": 1.37, "N–Pd": 2.06, "Pd–Br": 2.43}, "neighbours": {"N1 and N2": "2 C at 1.34 to 1.37 Å (119 to 120° apart) and 1 Pd at 2.06 Å", "H1, H2, H3, H4, H5, H6, H7, H8, H9, H10, H11 and H12": "1 C at 1.08 to 1.09 Å", "Pd": "2 N at 2.06 Å (79° apart) and 2 Br at 2.43 Å [PdN₂Br₂ square, angles 79 to 96°]", "C1, C3, C4, C9, C10, C11, C12, C14, C15, C16, C17 and C18": "1 H at 1.08 to 1.09 Å and 2 C at 1.37 to 1.41 Å (C–C–C 119 to 121°)", "C2, C5, C7 and C8": "1 N at 1.34 to 1.37 Å and 2 C at 1.41 to 1.46 Å", "C6 and C13": "3 C at 1.41 to 1.43 Å", "Br1 and Br2": "1 Pd at 2.43 Å"}, "lowest_mixture_of_other_formulas": [{"formula": "C", "share_of_atoms": 0.486}, {"formula": "NH4Br", "space_group": "P-43m", "share_of_atoms": 0.343, "formation_energy_eV_per_atom": -0.6, "structure_is_from": "the Materials Project"}, {"formula": "CH4", "space_group": "I-43m", "share_of_atoms": 0.143, "formation_energy_eV_per_atom": -0.258, "structure_is_from": "the Materials Project"}, {"formula": "Pd", "share_of_atoms": 0.029}], "energy_above_that_mixture_meV_per_atom": 223}, "structure": {"cell": {"a": 8.892, "b": 8.805, "c": 11.08, "alpha": 73.95, "beta": 70.02, "gamma": 88.13}, "sites": [["N", "2i", 0.0528, 0.2343, 0.2791], ["N", "2i", 0.093, 0.711, 0.489], ["H", "2i", 0.0242, 0.6136, 0.9279], ["H", "2i", 0.0449, 0.1354, 0.8163], ["H", "2i", 0.1367, 0.4114, 0.8349], ["H", "2i", 0.1929, 0.0775, 0.6038], ["H", "2i", 0.1626, 0.7111, 0.0607], ["H", "2i", 0.313, 0.0499, 0.4243], ["H", "2i", 0.3118, 0.4989, 0.4665], ["H", "2i", 0.3721, 0.5217, 0.0602], ["H", "2i", 0.386, 0.2708, 0.7769], ["H", "2i", 0.4423, 0.4108, 0.2662], ["H", "2i", 0.4511, 0.0269, 0.199], ["H", "2i", 0.4848, 0.1217, 0.9561], ["Pd", "2i", 0.1855, 0.7354, 0.6299], ["C", "2i", 0.0098, 0.1833, 0.7293], ["C", "2i", 0.0357, 0.2028, 0.5033], ["C", "2i", 0.0907, 0.149, 0.6116], ["C", "2i", 0.0852, 0.3269, 0.0456], ["C", "2i", 0.1183, 0.1744, 0.3736], ["C", "2i", 0.1165, 0.7149, 0.2639], ["C", "2i", 0.1368, 0.2388, 0.1494], ["C", "2i", 0.1632, 0.6583, 0.379], ["C", "2i", 0.1746, 0.3386, 0.9145], ["C", "2i", 0.1958, 0.665, 0.1489], ["C", "2i", 0.2623, 0.098, 0.3468], ["C", "2i", 0.2801, 0.5462, 0.378], ["C", "2i", 0.284, 0.1633, 0.1161], ["C", "2i", 0.3124, 0.5592, 0.1493], ["C", "2i", 0.3171, 0.26, 0.881], ["C", "2i", 0.341, 0.0872, 0.22], ["C", "2i", 0.3525, 0.4973, 0.2652], ["C", "2i", 0.3706, 0.1748, 0.9805], ["Br", "2i", 0.2809, 0.8154, 0.7857], ["Br", "2i", 0.4663, 0.7526, 0.4888]], "relaxed_in": "r²SCAN+rVV10", "before_relaxation": {"source": "a measured one from the Crystallography Open Database", "space_group": "P-1", "cell": {"a": 8.939, "b": 9.219, "c": 11.149, "alpha": 72.4, "beta": 69.32, "gamma": 87.26}, "sites": [["N", "2i", 0.0535, 0.2349, 0.2823], ["N", "2i", 0.0935, 0.7114, 0.487], ["H", "2i", 0.0083, 0.6239, 0.9333], ["H", "2i", 0.0303, 0.1412, 0.8108], ["H", "2i", 0.1471, 0.3977, 0.8454], ["H", "2i", 0.1739, 0.0875, 0.6125], ["H", "2i", 0.1746, 0.7013, 0.0708], ["H", "2i", 0.3032, 0.0573, 0.4211], ["H", "2i", 0.3049, 0.5066, 0.4592], ["H", "2i", 0.3597, 0.5206, 0.08], ["H", "2i", 0.3821, 0.2645, 0.7927], ["H", "2i", 0.4214, 0.42, 0.2765], ["H", "2i", 0.4315, 0.0341, 0.2091], ["H", "2i", 0.4661, 0.1238, 0.9625], ["Pd", "2i", 0.1859, 0.7354, 0.6268], ["C", "2i", 0.0034, 0.1848, 0.7328], ["C", "2i", 0.0315, 0.2016, 0.5078], ["C", "2i", 0.0841, 0.148, 0.6181], ["C", "2i", 0.0886, 0.3258, 0.0469], ["C", "2i", 0.1173, 0.1746, 0.3781], ["C", "2i", 0.1192, 0.7134, 0.2629], ["C", "2i", 0.1396, 0.2396, 0.1512], ["C", "2i", 0.164, 0.6591, 0.3787], ["C", "2i", 0.18, 0.3366, 0.9159], ["C", "2i", 0.1985, 0.6614, 0.1506], ["C", "2i", 0.2613, 0.1004, 0.3516], ["C", "2i", 0.2771, 0.5469, 0.3813], ["C", "2i", 0.2853, 0.1658, 0.1204], ["C", "2i", 0.3082, 0.5553, 0.1558], ["C", "2i", 0.3222, 0.2588, 0.8836], ["C", "2i", 0.3393, 0.0914, 0.226], ["C", "2i", 0.3463, 0.4962, 0.2731], ["C", "2i", 0.371, 0.1764, 0.984], ["Br", "2i", 0.2798, 0.8092, 0.7792], ["Br", "2i", 0.4643, 0.7499, 0.4853]]}}, "measured": ["Measured at 200 K: a = 8.939 Å, b = 9.219 Å, c = 11.149 Å, α = 72.40°, β = 69.32° and γ = 87.26° (Ha, Acta Crystallographica E, 2012; COD 2234774). The relaxed volume is 4.4% smaller. In the measured cell, the relaxed fractional coordinates put every atom but H within 0.11 Å of its measured place, and every H within 0.22 Å. A measured place of H is often rough, above all where it was found with X-rays, which hardly see H and put it too near the atom that it is bonded to."], "notes_on_the_results": {"notes": ["DFT reaches this structure both by itself and after a learned potential has taken the relaxation's first steps. No distortion of lower symmetry was looked for, except any that an order of spins or orbitals brings, so the crystal may be unstable against one.", "The strongest bonds, judged by their lengths, form separate PdC₁₈N₂H₁₂Br₂ groups, and the shortest contact between those is H–H at 2.14 Å. Between atoms other than H it is C–C at 3.26 Å.", "The formation energy is relative to N₂ molecules, H₂ molecules, fcc Pd (ferromagnetic in r²SCAN+rVV10, unlike the real metal; the moments lower that metal by about 10 meV per Pd atom), graphite and solid Br₂.", "No moments survive from a start with parallel spins.", "The band gap is indirect, from a point near k = (0.18, 0.19, 0.5) to the zone-boundary point k = (0, 0.5, 0.5). At their nearest, the two edges' k-points lie 0.26 Å⁻¹ apart. The least direct gap lies at a point near k = (0.18, 0.27, 0.54). Here k is in the reciprocal axes of the conventional cell.", "In our tests on crystals of molecules, so narrow a gap in r²SCAN+rVV10 was typically 25 to 40% narrower than HSE06's."]}, "run_times": {"relaxation_and_ground_state": ["The learned potential PET-MAD, first guess at the structure, which DFT may not use (70 atoms): 29 s on 4 vCPUs (Intel Xeon).", "r²SCAN+rVV10 single point, 2 runs (70 atoms, 12 k-points, spin-polarised): 14 to 29 s each on 16 vCPUs.", "r²SCAN+rVV10 relaxation, 4 runs (70 atoms): from 24 s (18 k-points, 2 steps) to 56 s (72 k-points, 2 steps) on 16 vCPUs (Intel Xeon), summing to 3.0 min.", "r²SCAN+rVV10 single point with band energies, 3 runs (70 atoms, 18 k-points): from 48 s (bands at 68 k-points) to 52 s (bands at 60 k-points) on 16 vCPUs (Intel Xeon), summing to 2.5 min.", "Together these used 1.7 vCPU-hours."]}}